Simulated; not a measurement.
{"formula": "Ba2Ca(BO3)2", "space_group": "C2/m", "property": "elastic stiffness", "method": {"name": "r²SCAN, from the stresses under strains of about 1% with the atoms relaxed, at 0 K", "program": "dft", "known_error": "In our tests of r²SCAN on semiconductors and insulators without moments, the bulk modulus was typically 6% from the measured one (167 crystals), and the shear modulus 4%, mostly too high (57)."}, "notes": ["The constants are the independent ones, in Voigt's notation, with x along a and y in the plane of a and b.", "The first three moduli are a polycrystal's, as Hill's means of Reuss's and Voigt's bounds, and they give the sound speeds and the Debye temperature. The hydrostatic bulk modulus is a single crystal's, in the limit of zero pressure. The minimum conductivity is Cahill's estimate of what vibrations alone would carry in the same solid fully disordered, at high temperature, and isn't the crystal's.", "An elastically stable crystal can still have unstable vibrations.", "The remaining notes are on the crystal's structure and ground state.", "The gap in r²SCAN is typically 20 to 30% too narrow, by our tests."], "caution": "Some of these results are doubtful; see the notes after them.", "structure": {"cell": {"a": 9.675, "b": 5.446, "c": 6.642, "beta": 119.55}, "sites": [["Ba", "4i", 0.2115, 0, 0.6846], ["Ca", "2a", 0, 0, 0], ["B", "4i", 0.4372, 0, 0.2449], ["O", "4i", 0.2772, 0, 0.1759], ["O", "8j", 0.0176, 0.2805, 0.2733]], "relaxed_in": "r²SCAN", "starting_structure": "a measured one from the Crystallography Open Database"}, "values": {"bulk_modulus_GPa": 86.3, "shear_modulus_GPa": 37.9, "young_modulus_GPa": 99.2, "poisson_ratio": 0.31, "elastically_stable": true, "elastic_constants_GPa": {"C11": 217, "C12": 62.2, "C13": 48.2, "C22": 204, "C23": 52.3, "C33": 95.3, "C44": 19.7, "C55": 32.2, "C66": 47.9, "C15": 24.9, "C25": -0.5, "C35": 0.1, "C46": 9.1}, "density_g_per_cm3": 4.72, "hydrostatic_bulk_modulus_GPa": 79.2, "bulk_modulus_bounds_GPa": [79.2, 93.5], "shear_modulus_bounds_GPa": [32.2, 43.5], "universal_anisotropy_index": 1.9, "bulk_over_shear_modulus": 2.28, "young_moduli_along_x_y_z_GPa": [166, 168, 76.1], "linear_compressibilities_along_x_y_z_per_TPa": [2.42, 2.07, 8.13], "longitudinal_sound_speed_km_per_s": 5.39, "transverse_sound_speed_km_per_s": 2.83, "mean_sound_speed_km_per_s": 3.17, "debye_temperature_K": 393, "minimum_lattice_thermal_conductivity_W_per_m_K": 1.1}, "ground_state": {"method": "r²SCAN", "program": "dft", "energy_above_hull_meV_per_atom": 0, "magnetic_order": "none"}, "notes_on_the_results": {"notes": ["The crystal is so anisotropic that its polycrystal's shear modulus, and what follows from that, is only a rough guide."]}, "run_times": {"this_property": ["r²SCAN relaxation in a fixed cell for the elastic constants, 9 runs (11 atoms, 120 k-points): from 4 s (1 step) to 43 s (7 steps) on 16 vCPUs, summing to 3.8 min."]}}